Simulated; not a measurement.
{"formula": "AgGa(SO4)2", "space_group": "C2/m", "property": "Bader charges", "method": {"name": "r²SCAN, with Bader's analysis of the density", "program": "our DFT code", "known_error": "In our tests on over 100 crystals, our DFT code's and VASP's mean charges of an element differed by 0.01 e in the median, and by about 0.3 e at most, in perchlorates, where our DFT code's match a calculation with all the electrons."}, "notes": ["A Bader charge is not an oxidation state: in a salt it's usually smaller, and in an alloy it also counts how the atoms share the space.", "Our own script averages the atoms' charges, and gives any maximum of the density on a bond between two like atoms of a non-metal or metalloid to those atoms.", "The remaining notes are on the crystal's structure and ground state.", "r²SCAN puts Cu's and Ag's filled d levels too high, so such a compound's gap is typically 0.8 to 1.5 eV too narrow, and can close."], "values": {"mean_charges_e": {"Ag": 0.81, "Ga": 2.15, "S": 4.1, "O": -1.4}, "mean_basin_volumes_Å3": {"Ag": 19.5, "Ga": 6.7, "S": 3.5, "O": 14.1}}, "structure": {"cell": {"a": 7.945, "b": 5.131, "c": 7.265, "beta": 91.77}, "sites": [["Ag", "2a", 0, 0, 0], ["Ga", "2c", 0, 0, 0.5], ["S", "4i", 0.3608, 0, 0.7129], ["O", "4i", 0.2386, 0, 0.5553], ["O", "4i", 0.2874, 0, 0.8919], ["O", "8j", 0.0291, 0.2645, 0.3056]], "relaxed_in": "r²SCAN", "starting_structure": "a calculated one from the Materials Project"}, "ground_state": {"method": "r²SCAN", "program": "our DFT code", "energy_above_hull_meV_per_atom": 0, "magnetic_order": "none"}, "run_times": {"this_property": ["Our DFT code, r²SCAN single point with Bader charges (12 atoms, 288 k-points): 23 s on 4 vCPUs (AMD EPYC)."]}}